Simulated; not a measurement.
{"formula": "Cs2TcBr2Cl4", "space_group": "C2/m", "property": "magnetocrystalline anisotropy and orbital moments", "method": {"name": "r²SCAN with spin–orbit coupling, in the projected form, by second variation", "program": "dft", "known_error": "On insulators with first-row d³ or high-spin d⁵ ions in our tests, it missed the measured anisotropy by up to 0.35 meV per magnetic atom. On eight of those in the DFT code, second variation missed by up to 0.13 meV, which was half of that crystal's measured value, and gave the wrong sign for one with a tiny anisotropy. r²SCAN has no unique form for spins that can tilt. On 60 random magnets with small cells, in the DFT code but with older PAW data and coarser k-meshes, the spin–orbit part in its multicollinear form, which we trust less, differed from the projected form's by a median of 21%, and had the other sign for 6. In the projected form, second variation came within 10% of self-consistent runs for 56 of the 58 of those that had both."}, "notes": ["With 4d and 5d ions we have set three insulators against measurements, whose sizes are uncertain by a factor of two or three. For SrRu₂O₆ and NaOsO₃ r²SCAN gave the measured easy axis, but a smaller size, by up to about five times, or fifteen with canting left out. For (NH₄)₂ReF₆, with rubidium standing in for its ammonium, it gave about twice the size that a powder's susceptibility suggests, and the other sign.", "The anisotropy is for 0 K, and includes the dipolar energy. We haven't tested the orbital moments against measurements.", "The remaining notes are on the crystal's structure and ground state.", "Without a U, the gap in r²SCAN+rVV10 of a compound with moments on an open d shell can be several times too narrow.", "r²SCAN+rVV10 can choose the wrong magnetic order, or give one to a crystal that really has none."], "caution": "The crystal's structure or ground state is in some doubt; see the notes after the results.", "values": {"anisotropy_constant_MJ_per_m3": 0.078, "anisotropy_energy_meV_per_magnetic_atom": 0.13, "easy_axis": "[−0.35 0 1]", "hard_axis": "[203]", "direction_is_clear_of_the_known_error": false, "orbital_moments_μB": {"spins along [−0.35 0 1]": {"Tc": 0.006, "Br": 0.002, "Cl": 0.003}, "spins along b": {"Tc": 0.01, "Br": 0.003, "Cl": 0.003}}}, "structure": {"cell": {"a": 12.462, "b": 7.254, "c": 6.028, "beta": 88.87}, "sites": [["Cs", "4i", 0.3394, 0, 0.7384], ["Tc", "2a", 0, 0, 0], ["Br", "4i", 0.1639, 0, 0.2377], ["Cl", "8j", 0.0799, 0.2333, 0.7772]], "relaxed_in": "r²SCAN+rVV10", "starting_structure": "a calculated one from the Alexandria database"}, "ground_state": {"method": "r²SCAN+rVV10", "program": "dft", "energy_above_hull_meV_per_atom": 30, "magnetic_order": "antiferromagnetic"}, "notes_on_the_results": {"notes": ["In the calculated order, spins are opposed in all of the Tc–Tc pairs at 6.03 Å and in all at 7.21 Å. The real crystal's pattern can be another.", "Spin–orbit coupling is added to the collinear state by second variation. In r²SCAN the spin moments within atomic spheres are Tc ±2.06, Br ±0.03, Cl ±0.05 μB. Without spin–orbit coupling, and on a rough k-mesh, the gap is about 2.1 eV.", "The easiest direction comes out as [−0.35 0 1]. Spins along b cost 0.132 meV per magnetic atom more, and along [203], the hardest, 1.148. The barrier between the first two is K = 0.078 MJ/m³. In our tests on insulators semilocal functionals have missed by as much as this K, so which direction is easiest is in some doubt.", "In meV per magnetic atom, the energy along b less that along [−0.35 0 1] is made of +0.137 from spin–orbit coupling in second variation and −0.005 from the dipolar fields between the atoms (without a sample's shape). Half the change in each element's spin–orbit energy is Cs +0.012, Tc +0.130, Br −0.009, Cl +0.000. That splits what two elements cause together equally between them, and would add up to the first part if second order were exact.", "Orbital moments are means over a site's atoms, projected on orthogonalised (Löwdin) atomic orbitals, in second variation, and positive where parallel to the atom's spin.", "The dipolar part is summed over the spin density of the run without spin–orbit coupling. It leaves out each atom's field on itself, taking an atom to be all the points that lie nearest to it. With touching spheres as the atoms, it would be −0.004 meV per magnetic atom, in place of −0.005.", "In its projected form, r²SCAN sees the spin density only along the direction that is being tested, so a tilt of the spins away from that direction has no exchange field.", "The finest k-mesh has 192 points, with a smearing of 0.05 eV. The directions are compared by their free energies at that smearing. The PAW data and the cutoff, of 528 eV, are the defaults of the DFT code.", "The remaining notes are on the crystal's structure and ground state.", "The crystal's relaxation moved far from the starting structure.", "Started from a learned potential's guess instead, DFT relaxes the crystal into another form, with space group I4/mmm and 30.51 Å³ per atom, which is 29 meV per atom lower, and which the energy above the hull doesn't count."]}, "run_times": {"this_property": ["r²SCAN single point (18 atoms, 24 k-points, spin-polarised): 38 s on 4 vCPUs (Intel Xeon).", "NumPy and SciPy, dipolar sum over the spin density: 24 s on 4 vCPUs (Intel Xeon).", "r²SCAN single point with force-theorem magnetic anisotropy, continued from the converged state, 2 runs (18 atoms, 24 k-points, spin-polarised): 2.7 min and 6.6 min (192-point k-mesh for the non-self-consistent bands) on 4 vCPUs (Intel Xeon).", "Together these used 41 vCPU-minutes."]}}